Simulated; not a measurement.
{"formula": "Hf2VAl3", "space_group": "P6_3/mmc", "property": "relaxed structure and formation energy", "method": {"name": "r²SCAN", "program": "dft", "known_error": "On magnetic metals in our tests, it missed measured formation enthalpies by 0.08 eV per atom and volumes by 2% on average. Its competing phases and elements may have used any of our builds. Put on one zero, their energies agreed within 0.13 meV per atom in nine of ten, but about one magnetic run in fifty ended in another state."}, "notes": ["A learned potential took the relaxation's first steps, and DFT finished it. No distortion of lower symmetry was looked for, except any that an order of spins or orbitals brings, so the crystal may be unstable against one.", "The values with spin–orbit coupling rest on a further run, with no atom moved and the spins started along c. All the others leave it out.", "The hull is built from a list of measured and predicted phases of these elements, in the same method. Most of those were relaxed by a learned potential and then loosely by DFT, which in a few left the potential's cell as it was.", "In our tests the cohesive energies of 22 transition metals missed by 0.4 eV per atom on average, and a compound carries its elements' errors in proportion.", "The states at the Fermi level are averaged over about 0.1 eV.", "The formation energy is relative to hcp Hf, bcc V and fcc Al.", "r²SCAN can give a metal moments that are too large, or that the real one lacks, and can choose the wrong order."], "values": {"formation_energy_eV_per_atom": -0.458, "energy_above_hull_meV_per_atom": 28, "cohesive_energy_eV_per_atom": 5.15, "band_gap_eV": 0.0, "states_at_fermi_level_per_eV_per_atom": 0.25, "unenhanced_sommerfeld_coefficient_mJ_per_K2_per_mol_of_atoms": 0.59, "density_g_per_cm3": 7.78, "volume_Å3_per_atom": 17.4, "magnetic_order": "ferromagnetic", "kind_of_order_is_decided_in_this_method": true, "net_moment_μB_per_formula_unit": 2.05, "formation_energy_with_spin_orbit_eV_per_atom": -0.459, "band_gap_with_spin_orbit_eV": 0.0, "states_at_fermi_level_with_spin_orbit_per_eV_per_atom": 0.27, "dimensions_of_bonding": 3, "is_polar": false, "nearest_neighbours_Å": {"Al–Al": 2.61, "V–Al": 2.65, "Hf–Al": 3.04}, "neighbours": {"Hf": "9 Al (3 at 3.04 and 6 at 3.13 Å), 3 V at 3.09 Å and 4 Hf (3 at 3.20 and 1 at 3.36 Å)", "V": "6 Al at 2.65 Å and 6 Hf at 3.09 Å [icosahedron]", "Al": "4 Al (2 at 2.61 and 2 at 2.68 Å), 2 V at 2.65 Å and 6 Hf (2 at 3.04 and 4 at 3.13 Å) [icosahedron]"}, "lowest_mixture_of_other_formulas": [{"formula": "Hf6Al7", "space_group": "R-3m", "share_of_atoms": 0.578, "formation_energy_eV_per_atom": -0.489, "structure_is_from": "Alexandria"}, {"formula": "V3Al", "space_group": "Fm-3m", "share_of_atoms": 0.222, "formation_energy_eV_per_atom": -0.278, "structure_is_from": "our own calculations"}, {"formula": "HfAl2", "space_group": "P6_3/mmc", "share_of_atoms": 0.2, "formation_energy_eV_per_atom": -0.512, "structure_is_from": "the Materials Project"}], "energy_above_that_mixture_meV_per_atom": -11}, "structure": {"cell": {"a": 5.285, "c": 8.631}, "sites": [["Hf", "4f", "1/3", "2/3", 0.0554], ["V", "2a", 0, 0, 0], ["Al", "6h", 0.8311, 0.6622, 0.25]], "relaxed_in": "r²SCAN", "before_relaxation": {"source": "a calculated one from the Alexandria database", "space_group": "P6_3/mmc", "cell": {"a": 5.295, "c": 8.639}, "sites": [["Hf", "4f", "1/3", "2/3", 0.0524], ["V", "2a", 0, 0, 0], ["Al", "6h", 0.8317, 0.6634, 0.25]]}}, "notes_on_the_results": {"notes": ["The crystal lies 28 meV per atom above another structure of this formula, one from Alexandria in space group R-3m. That structure has a formation energy of −0.486 eV per atom and 17.3 Å³ per atom, and is listed with 6 atoms in its primitive cell. On its own mesh of k-points, that structure's gap is zero in r²SCAN.", "Its electrons could fill whole bands, but these overlap the next by at least 0.77 eV."]}, "run_times": {"relaxation_and_ground_state": ["The learned potential PET-OMat, first guess at the structure, which DFT may not use (12 atoms): 7 s on 4 vCPUs (AMD EPYC).", "r²SCAN single point, 4 runs (12 atoms): from 10 s (320 k-points, light settings) to 22 s (384 k-points, spin-polarised, light settings) on 4 vCPUs (AMD EPYC), summing to 59 s.", "r²SCAN single point, 9 runs (spin-polarised): from 8 s (12 atoms, 320 k-points, light settings) to 47 s (24 atoms, 256 k-points, light settings) on 16 vCPUs (AMD EPYC), summing to 3.9 min.", "r²SCAN relaxation, 2 runs (spin-polarised, 5 steps): 15 s (12 atoms, 245 k-points) and 41 s (24 atoms, 90 k-points) on 16 vCPUs.", "r²SCAN single point with band energies (12 atoms, 600 k-points, bands at 112 k-points, spin-polarised): 20 s on 16 vCPUs (AMD EPYC).", "r²SCAN single point with density of states (12 atoms, 144 k-points, 1,152-point k-mesh for the density of states, spin-polarised): 17 s on 16 vCPUs (AMD EPYC).", "r²SCAN+SOC single point with density of states (12 atoms, 144 k-points, 1,152-point k-mesh for the density of states): 46 s on 16 vCPUs (Intel Xeon).", "Together these used 1.7 vCPU-hours."]}}